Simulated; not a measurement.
{"formula": "Fe2P2O7", "space_group": "P-1", "property": "pair of antisites", "of": {"defect": "O and P on each other's sites", "charge": 0}, "method": {"name": "r²SCAN+U (U = 2.5 eV on Fe) supercell, relaxed in a fixed cell", "program": "dft", "known_error": "It wasn't checked against measurement; in our tests larger cells changed it by up to 0.52 eV, and may change it by more where the two atoms aren't neighbours or leave their sites."}, "notes": ["Only the neutral defect was calculated, though in a crystal with a gap a charged one may cost less.", "An element's sites are numbered in the order in which the structure lists them.", "The remaining notes are on the crystal's structure and ground state.", "In our tests on oxides, the gap in r²SCAN with a U missed measured ones by 0.5 eV on average, and was about as often too wide as too narrow.", "r²SCAN+U can choose the wrong magnetic order, or give one to a crystal that really has none."], "caution": "Some of these results are doubtful; see the notes after them.", "values": {"energy_to_exchange_two_nearby_atoms_eV": null}, "structure": {"cell": {"a": 4.503, "b": 5.253, "c": 5.525, "alpha": 103.7, "beta": 97.93, "gamma": 99.09}, "sites": [["Fe", "2i", 0.4826, 0.318, 0.6991], ["P", "2i", 0.0914, 0.784, 0.7868], ["O", "1a", 0, 0, 0], ["O", "2i", 0.2126, 0.3812, 0.3698], ["O", "2i", 0.2757, 0.9351, 0.6355], ["O", "2i", 0.2786, 0.6223, 0.9195]], "relaxed_in": "r²SCAN+U (U = 2.5 eV on Fe)", "starting_structure": "a measured one from the Crystallography Open Database"}, "ground_state": {"method": "r²SCAN+U", "program": "dft", "energy_above_hull_meV_per_atom": 0, "magnetic_order": "antiferromagnetic"}, "notes_on_the_results": {"notes": ["Those differ slightly, which adds to the error of any difference between the runs, and can by itself fail a check.", "Its energy isn't settled. Of the 37 atoms over 5.0 Å away, it moves 1 by more than the 0.5 Å that is allowed. The largest such move is O's 0.52 Å, so the supercell may be too small for it, or the crystal unstable. In a supercell of 110 atoms that repeats every 11.2 Å, the calculation gave 12.57 eV for the exchange of O3–P (3.90 Å). A lone swap's energy in this crystal may be very different, so nothing here counts as a value. A learned potential (PET-OMat) gave DFT its first guess. O3–P (1.52 Å), O1–P (1.58 Å), O2–P (1.52 Å) and O4–P (1.52 Å) don't count, since on relaxing one of the two atoms goes back to its own site. But the exchange of O3–P (1.52 Å) then leaves another defect, with an atom of O 1.3 Å from the nearest O site. That takes only about 3.7 eV, on the relaxation's k-points and with no further check, so the crystal may disorder more easily than its swap suggests."]}, "run_times": {"this_property": ["The learned potential PET-OMat, relaxations of a supercell with an antisite pair, 2 runs (110 atoms): 2.7 min (4 defect positions) and 5.3 min (10 defect positions) on 16 vCPUs (AMD EPYC).", "r²SCAN+U relaxation in a fixed cell, 10 runs (110 atoms, 8 k-points, spin-polarised): from 5.3 min (9 steps) to 33 min (55 steps) on 16 vCPUs (AMD EPYC), summing to 3.3 h.", "r²SCAN+U single point, 5 runs (spin-polarised): from 9 s (22 atoms, 40 k-points) to 3.9 min (110 atoms, 18 k-points) on 16 vCPUs (AMD EPYC), summing to 9.9 min.", "r²SCAN+U single point, with its SCF unconverged (110 atoms, 8 k-points, spin-polarised): 21 min on 16 vCPUs (AMD EPYC).", "r²SCAN+U single point (110 atoms, 8 k-points, spin-polarised): 33 min on 32 vCPUs (AMD EPYC).", "Together these used 81 vCPU-hours.", "Its runs, timed or not, include those on the perfect crystal."]}}